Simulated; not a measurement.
{"formula": "Ca3Ni2Sn3", "space_group": "C2/m", "property": "Mössbauer parameters", "of": {"nucleus": "119Sn"}, "method": {"name": "r²SCAN", "program": "dft", "known_error": "In our tests its isomer shifts missed 27 measured ones by 0.12 mm/s on average, and its splittings were typically a quarter off, and too large for tin(II)."}, "notes": ["The parameters are for atoms at rest. Velocities are for the γ ray of 23.87 keV. The splitting has the sign of eQVzz, for the excited level's tabulated quadrupole moment Q of −132 mb (Stone, IAEA, INDC(NDS)-0833, 2021). A site's number counts its element's sites in the structure's order.", "The isomer shift is against CaSnO₃ or SnO₂, from the density at the nucleus by a straight line that is fitted to the measured shifts of 27 sites. How well it ranks similar crystals hasn't been tested.", "Spin–orbit coupling is left out, which can move the gradients at and beside Sn. In our tests it moved some heavy elements' by next to nothing, and Bi's in Bi₂Se₃ by over half.", "Where the asymmetry is near 1, the signs and Vzz's axis say little."], "structure": {"cell": {"a": 16.748, "b": 4.385, "c": 5.213, "beta": 99.95}, "sites": [["Ca", "2a", 0, 0, 0], ["Ca", "4i", 0.1584, 0, 0.5726], ["Ni", "4i", 0.2193, 0, 0.0847], ["Sn", "2d", 0, 0.5, 0.5], ["Sn", "4i", 0.3551, 0, 0.9269]], "relaxed_in": "r²SCAN", "starting_structure": "a calculated one from the Alexandria database"}, "values": {"sites": {"Sn1": {"isomer_shift_mm_per_s": 2.32, "quadrupole_splitting_mm_per_s": 1.85, "Vzz_1e21_V_per_m2": -22.2, "asymmetry": 0.2, "Vzz_axis": "along b"}, "Sn2": {"isomer_shift_mm_per_s": 1.83, "quadrupole_splitting_mm_per_s": -1.63, "Vzz_1e21_V_per_m2": 17.6, "asymmetry": 0.87, "Vzz_axis": "at 86° to its shortest bond (to Ni)"}}, "mean_isomer_shift_mm_per_s": 1.99}, "ground_state": {"method": "r²SCAN", "program": "dft", "energy_above_hull_meV_per_atom": 38, "magnetic_order": "none"}, "notes_on_the_results": {"notes": ["By Löwdin's projections, Sn1's valence shell holds 1.56 s and 2.97 p electrons, of which the p orbital along the axis of Vzz holds 1.21 electrons, and the two across it 0.88 each on average; Sn2's valence shell holds 1.45 s and 3.22 p electrons, of which the p orbital along the axis of Vzz holds 1.00 electrons, and the two across it 1.11 each on average. These counts move charge from anions to cations, so they compare only between sites with like neighbours, and to about 0.03 electron. In our tests such counts followed large changes of a gradient, but not always those of about 10%. In a few test crystals an s electron was worth about +3.6 mm/s of shift, and a p electron −0.4.", "The remaining notes are on the crystal's structure and ground state.", "Another structure of this formula, one from Alexandria in space group Cmcm, lies 29 meV per atom below the crystal."]}, "run_times": {"this_property": ["r²SCAN single point with electric field gradients, 2 runs (8 atoms): 19 s (2,080 k-points) and 22 s (1,080 k-points) on 16 vCPUs.", "r²SCAN single point (8 atoms, 512 k-points): 12 s on 16 vCPUs (AMD EPYC).", "Together these used 14 vCPU-minutes."]}}